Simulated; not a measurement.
{"film": "amorphous Ga–Zn oxide (Ga:Zn = 2:1)", "defect": "an oxygen vacancy", "method": "Plane-wave PAW DFT in VASP 6.6.1, with the potentials In_d, Ga_d_GW, Zn, O and H, at 450 eV, in a periodic amorphous cell of about 72 metal atoms, made self-consistent at the one k-point (¼, ¼, ¼). Each run begins with a rough one in PBEsol, which in a charged cell gives a BRMIX warning, as it starts from neutral atoms. Every run is a single point at a structure that r²SCAN relaxed in our DFT code, in a cell that a learned potential had quenched. A defect's structure is a minimum from a search about one site. It needn't be the lowest there, nor its charge the stable one. The cell has one defect for about 100 O, and a uniform background cancels any charge. Its O are matched to the perfect film's by the least movement, which also names any vacant site, and a distance from the defect is from the nearest of that site and its H. r²SCAN and LAK are meta-GGAs, and HSE06 is a screened hybrid. A shift is a core electron's binding energy, as XPS sees it, less its element's mean in the perfect cell. An initial-state shift has no hole, and is that of the depth of r²SCAN's 1s level, for the metals too. A shift with the hole comes from the cost in total energy of taking an electron from one atom's O 1s, In 3d, Ga 2p or Zn 2p shell and out of the cell, while the valence electrons relax, without spin, and the atoms and the other core electrons are held. That cost less the 1s level's depth is set against its mean over eight O, or two atoms of that metal, drawn at random from the perfect cell, and the difference is added to the initial-state shift. A defect's cell is aligned with the perfect one on the levels of the half of the atoms that lie furthest from the defect. The atoms described are any hydroxyl's O, the nearest metal to any H on metal and, where electrons are trapped, the nearby metal or pair of metals whose spheres gain most s electrons in r²SCAN. Beside an H, those must also match the metals that hold the electrons in our DFT code. If that leaves no O or no metal, the most changed one is added, which is that within 4 Å whose 1s level the defect moves most, up or down. In, Ga and Zn count as bonded to O within 2.65, 2.35 and 2.5 Å, and to H within 2.45, 2.2 and 2.25, and H to O within 1.3.", "film's_making": "The film is modelled by 8 cubic, periodic and stoichiometric cells of 168 atoms, with no surface and no hydrogen of their own. A learned potential cooled each from a melt, at 10 K/ps from 1,900 to 700 K, at no pressure. r²SCAN relaxed the cells to zero pressure, though a cube keeps a shear stress of about 1 GPa, and aged them: it put a vacancy (neutral, and +2) or a proton at each O, or a hydride beside each metal atom, relaxed, undid that and relaxed again, and kept any form that was over 0.04 eV lower with no O–O or metal–metal bond. A wider search can still find lower ones. A sputtered or ALD film isn't made so, and its structure may differ.", "known_errors": "An initial-state shift can have the wrong sign beside a defect: in our first 450 or so defects, r²SCAN's hole added 0.4 to 1.0 eV at a hydroxyl, and took 0.3 to 1.0 eV from a metal with trapped electrons, 0.2 ± 0.1 from a hydride's metal and 0.1 ± 0.2 from an O beside a vacancy. Beside a charged defect that was alone, with no free carriers, the shifts would be roughly 0.2 eV higher for each positive charge and lower for each negative one, which can be 100% of them, and that isn't added. The few drawn atoms leave the zero of the shifts with a hole unsure by about 0.04 eV, or 8% of a shift of 0.5 eV. In five defects' cells, a cutoff of 600 eV or four k-points moved r²SCAN's shifts by at most 0.01 eV, or 2% of their mean size. Between gases, such shifts were within about 5% of those of PySCF with all electrons, though each metal had only two or three gases. No larger cell was tried, and no second code has repeated a film.", "lab_check": "Against hydroxyls' measured O 1s shifts in eight crystalline hydroxides and oxyhydroxides, r²SCAN's were 14% (0.16 eV) off on average, mostly too small, which passes our bar of 25%. LAK's and HSE06's were 12% off. In amorphous InGaZnO₄, ZnGa₂O₄ and ZnAl₂O₄, seven separations of O 1s from a metal's line, less the same in that metal's own oxide, were 92% (0.23 eV) off in r²SCAN, which misses that bar, though the sources themselves scatter by 0.1 to 0.3 eV. The shifts of metal–metal bonds in GaSe and InSe had the right sign and were 33% too small, but are too few for a test. No shift at a vacancy or a hydride was checked.", "series": "XPS shifts: oxygen vacancies in amorphous Ga–Zn oxide (Ga:Zn = 2:1)", "cell": {"name": "cell 4, site 103", "atoms_with_no_defect": "Ga48 Zn24 O96", "side_Å": 12.8, "film's_density_g/cm³": 5.08}, "charge": "0", "metals_about_the_vacant_site_in_the_perfect_film": "Ga3", "atoms_within_4_Å_of_the_defect_or_described_below,_by_their_numbers_in_this_cell,_xyz_in_Å": "the vacant site: 0.00 0.00 0.00; Ga 31: 1.43 -0.07 0.20; O 93: 0.22 0.12 1.58; O 120: 0.86 -0.36 -1.53; Ga 30: -0.95 -0.57 -1.85; O 86: -1.71 -1.70 -0.59; O 78: -1.78 1.06 -1.83; Ga 40: -1.19 1.17 2.21; O 118: 2.60 1.35 0.35; O 115: 2.43 -1.22 1.26; O 162: 0.76 2.58 -1.55; O 155: -2.56 -0.05 1.92; Zn 55: 1.60 1.16 -2.61; Ga 23: -0.75 -3.23 -0.04; Ga 24: -3.16 -0.98 0.46; Zn 49: 1.45 -0.63 2.96; O 92: -1.68 2.70 1.17; O 141: 1.12 -3.32 -0.29; Ga 28: 2.11 2.97 -0.37; O 112: -1.13 -3.06 1.74; Zn 67: -2.30 2.81 -0.73; O 160: -0.95 -1.52 -3.47", "atoms": [{"line": "O 1s of atom 160", "is": "the most changed O within 4 Å", "neighbours_(and_how_many_O_each_metal_has)": "Ga at 1.87 Å (4 O), Ga at 1.87 Å (4 O), Zn at 1.92 Å (4 O)", "from_the_defect_Å": 3.9, "in_the_perfect_film": "Ga at 1.82 Å (4 O), Ga at 1.95 Å (5 O), Zn at 1.98 Å (4 O)", "moved_from_there_Å": 0.18, "initial-state_shift_in_r²SCAN_eV": 0.63, "of_which_the_change_from_the_perfect_film_eV": 0.86, "shift_with_the_hole_eV": {"r²SCAN": 0.68, "LAK": 0.7, "HSE06": 0.72}}, {"line": "Ga 2p of atom 40", "is": "a metal with a share of the trapped electrons", "neighbours": "O at 1.86, 1.87 and 1.92 Å; nearest metal Ga at 2.43 Å", "from_the_defect_Å": 2.77, "in_the_perfect_film": "O at 1.83, 1.83, 1.84 and 1.88 Å; nearest metal Ga at 3.18 Å", "moved_from_there_Å": 0.99, "s_electrons_gained_in_r²SCAN": 0.1, "initial-state_shift_in_r²SCAN_eV": -0.28, "of_which_the_change_from_the_perfect_film_eV": -0.13, "shift_with_the_hole_eV": {"r²SCAN": -0.67, "LAK": -0.72, "HSE06": -0.74}}], "other_atoms_within_4_Å": {"columns": "the atom (and its neighbours), its distance from the defect in Å, its initial-state shift in r²SCAN, and the change in that from the perfect film, in eV", "rows": ["Ga 31 (4 O, was 5 O) 1.45 0.03 -0.44", "O 93 (Ga2Zn) 1.60 -0.32 -0.34", "O 120 (Ga2Zn, was Ga2Zn2) 1.79 0.51 0.00", "Ga 30 (4 O, was 5 O) 2.16 0.37 0.34", "O 86 (Ga3) 2.48 0.87 0.50", "O 78 (Ga2Zn) 2.76 0.03 0.30", "O 118 (Ga2Zn) 2.95 0.01 -0.21", "O 115 (Ga2Zn) 3.00 -0.06 -0.21", "O 162 (Ga2Zn) 3.11 -0.31 -0.02", "O 155 (Ga2Zn) 3.20 -0.24 -0.11", "Zn 55 (4 O) 3.27 0.09 0.03", "Ga 23 (4 O) 3.31 0.61 0.24", "Ga 24 (4 O) 3.34 0.31 0.15", "Zn 49 (4 O) 3.36 0.24 0.17", "O 92 (GaZn3) 3.39 0.22 -0.19", "O 141 (Ga3) 3.51 0.65 0.00", "Ga 28 (4 O) 3.66 -0.42 -0.07", "O 112 (Ga2Zn) 3.70 0.36 0.06", "Zn 67 (4 O) 3.70 0.03 0.19"]}, "initial-state_shifts_in_r²SCAN_of_the_cell's_95_O": {"mean_change_from_the_perfect_film_of_the_12_within_4_Å_eV": 0.05, "greatest_eV": {"here": 1.02, "at_the_same_sites_in_the_perfect_film": 1.01}, "number_over_+0.8_eV": {"here": 3, "at_the_same_sites_in_the_perfect_film": 1}}, "mean_seconds_for_one_hole_on_16_vCPUs,_with_the_last_two_starting_from_r²SCAN's_orbitals": {"the start in PBEsol": 254, "r²SCAN": 314, "LAK": 322, "HSE06": 3084}, "run_times": ["r²SCAN ground state, with core levels and field gradients, in VASP, 2 runs (167 to 168 atoms): 605 to 762 s each on 16 vCPUs (AMD EPYC).", "single points with a core hole in r²SCAN, then LAK, then HSE06, in VASP, 2 runs (167 atoms): 3,939 to 4,014 s each on 16 vCPUs (AMD EPYC).", "LAK ground state, with core levels and field gradients, in VASP (167 atoms): 407 s on 16 vCPUs (Intel Xeon).", "HSE06 ground state, with core levels and field gradients, in VASP (167 atoms): 3,423 s on 16 vCPUs (AMD EPYC)."]}